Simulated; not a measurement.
{"material": "amorphous Sb₃₅Te₃₇Se₂₈", "family": "selector and phase-change alloys", "design": {"base": "Sb", "second": "Te", "second_percent": 37, "third": "Se", "third_percent": 28, "fourth": null, "fourth_percent": 0}, "nominal_atomic_percent": {"Sb": 35.0, "Se": 28.0, "Te": 37.0}, "method": "A learned potential (a NEP) cooled 6 melts of about 99 atoms (starting temperature 1200 K) at 0.7 K/ps, under 0.3 GPa, and another, PET-MAD, annealed them. r²SCAN+rVV10 then relaxed each glass's atoms and volume at 0 K. The melts were cooled under a load, which was chosen to bring six trial glasses near their measured densities. So fast a quench leaves more disorder than a real glass has, and the composition may really crystallise or unmix. The cells were relaxed in r²SCAN+rVV10 at one k-point, without spin, first by VASP and then more tightly by our DFT code, which moved a cell's atoms by up to 0.25 Å. The density, the neighbours, the spectrum and HSE06's levels are our DFT code's, of the cells as it left them. The moduli, the formation energy and any dielectric constant are VASP's, of the cells as VASP had left them. A cell counts as relaxed if no force is over 0.15 eV/Å. A learned potential proposes how the ions follow a strain or a field, and directions in which it slides are pinned. That can leave one cell's modulus a fifth too high. The moduli are Voigt's averages, an upper bound. Neighbours are counted within 0.4 Å of the sum of their covalent radii but not across four-membered rings, and their means are over the atoms. The mean bond length averages each kind of bond's median. The formation energy is from the elements' crystals and molecules, whose runs had their own cutoff and k-meshes, with no correction. The electrons' responses are plain r²SCAN's. The spectrum is our DFT code's, of independent electrons on a 2×2×2 mesh, with the empty bands raised by HSE06's shift. Tauc's line is fitted where α is 100,000 to 400,000 per cm. The index is at 1550 nm, from that spectrum alone. The index leaves out the defects' absorption, below the Tauc gap or under 0.25 eV in r²SCAN. From that cut up to the foot of the range of Tauc's fit, or to 0.2 eV above the cut if that is higher, ε₂ is capped by a curve of Tauc's form, (1 − cut/E)², which is scaled to meet the spectrum there, so that ε₂ falls to zero with no step. That shape is a choice. The index's standard error holds the cut and the cap still. A nearly gapless cell's index can be a fifth from the others'. The gap between a cell's HSE06 levels is left out where its gap at Γ in r²SCAN+rVV10 is under 0.25 eV, as such a cell may have a lower state with spin. In plain r²SCAN the mean gap of the cells whose HSE06 gaps are given is 0.32 eV at Γ, but 0.11 eV on the spectrum's mesh, so a gap at Γ can overstate a cell's band gap.", "check_against_measurements": {"summary": "Against measurements on chalcogenide films and glasses, this method's mean error, and its root-mean-square error in a change, were: density 3% low and 4% (32 cases, and 1 with no value); Young's modulus 14% low and 20% (32 cases); index 7% high and 11% (18 cases); dielectric constant κ 4% high and 24% (8 cases, and 2 with no value); Tauc gap 22% low and 29% (27 cases). Over amorphous materials of all sorts, they were 1% high and 2% for 50 bond lengths, and 1% high and 13% for 53 coordination numbers. Between like materials the Tauc gap did no better than predicting no change. There were too few cases to judge dielectric constant κ. No formation energy or thermal conductivity was compared. The check didn't have the cap on the spectrum, or our DFT code's relaxation, spectra and levels, so the errors with those are untested.", "properties": {"density": {"bar": "met", "least_change_taken_as_resolved": "10%"}, "Young's modulus": {"bar": "missed, with an error in a change of 20%, against a bar of 13% and 44% for predicting no change", "least_change_taken_as_resolved": "22%"}, "refractive index": {"bar": "missed, with an error in a change of 11%, against a bar of 3.5% and 22% for predicting no change", "least_change_taken_as_resolved": "13%"}, "mean bond length": {"bar": "missed, with an error in a change of 2.7% among films, against a bar of 2% and 22% for predicting no change", "least_change_taken_as_resolved": "4%"}, "mean coordination number": {"bar": "missed, with an error in a change of 13% (15% among films), against a bar of 10% and 69% for predicting no change", "least_change_taken_as_resolved": "17%"}}, "failed": {"Tauc gap, between like materials": "an error in a change of 29%, against a bar of 9% and 24% for predicting no change"}}, "caution": "Some of these results are doubtful; see the notes after them.", "density_g_per_cm3": {"mean": 5.608, "standard_error": 0.012, "cells": 5}, "youngs_modulus_gpa": null, "refractive_index": {"mean": 4.128, "standard_error": 0.047, "cells": 5}, "tauc_gap_ev": {"mean": 0.865, "standard_error": 0.025, "cells": 5}, "mean_coordination": {"mean": 2.575, "standard_error": 0.046, "cells": 5}, "mean_bond_length_angstrom": {"mean": 2.777, "standard_error": 0.006, "cells": 5}, "formation_energy_ev_per_atom": {"mean": -0.075, "standard_error": 0.002, "cells": 5}, "reuss_lower_bound_on_youngs_modulus_gpa": null, "neighbours": {"Sb": {"Sb": {"number": 0.023, "median_distance_angstrom": 2.954}, "Se": {"number": 1.644, "median_distance_angstrom": 2.65}, "Te": {"number": 1.638, "median_distance_angstrom": 2.898}}, "Se": {"Sb": {"number": 2.058, "median_distance_angstrom": 2.65}, "Te": {"number": 0.079, "median_distance_angstrom": 2.639}}, "Te": {"Sb": {"number": 1.549, "median_distance_angstrom": 2.898}, "Se": {"number": 0.06, "median_distance_angstrom": 2.639}, "Te": {"number": 0.609, "median_distance_angstrom": 2.833}}}, "spectrum": {"note": "Near and below the gap it includes the defect states that so fast a quench leaves. There one cell's transition can dominate, and so coarse a mesh can exaggerate it. Points that those lowest transitions dominate are left out.", "photon_energy_ev": [0.9, 1.4, 1.9, 2.4, 2.9, 3.4, 3.9], "epsilon_2": [3.29, 6.921, 13.648, 18.412, 18.955, 16.842, 13.779]}, "each_cells_hse06_gap_between_levels_at_gamma_ev": [null, null, 0.497, null, 0.503], "hse06_shift_of_the_spectrum_ev": 0.272, "each_cells_refractive_index": [4.024, 4.116, 4.292, 4.138, 4.062], "notes_on_the_results": {"why_null": "Values of youngs_modulus_gpa and reuss_lower_bound_on_youngs_modulus_gpa that aren't known to be sound are left out.", "remarks": ["1 of the 6 melts ended with crystallites or stacked layers, and is left out.", "Cell 1 gave no response to a field. As VASP had left it, its gap in r²SCAN is under 0.25 eV, which is too narrow for a finite field.", "Cell 2 gave no response to a field. As VASP had left it, its gap in r²SCAN is under 0.25 eV, which is too narrow for a finite field.", "Cell 3 gave no response to a field. As VASP had left it, its gap in r²SCAN is under 0.25 eV, which is too narrow for a finite field.", "HSE06's highest filled and lowest empty levels at Γ may be a defect's.", "HSE06's shift is how much further apart it puts the six levels on each side of the gap, on average, than r²SCAN does.", "Tauc's line is fitted to the cells' mean r²SCAN spectrum of independent electrons, raised by HSE06's shift, where α is 100,000 to 400,000 cm⁻¹.", "The cells that have a spectrum have a mean density of 5.608 g/cm³.", "The index depends on the place and the shape of its cut. With a linear ramp from 0.2 eV below the cut to 0.2 eV above it, in place of the cap, it would be 4.247."]}, "run_times": ["melt and quench on a learned NEP in LAMMPS, and an anneal on PET-MAD-S 1.6, 6 runs (97 to 103 atoms): 921 to 1,002 s each on 4 vCPUs (AMD EPYC).", "r²SCAN+rVV10 relaxation in our DFT code, 5 runs (97 to 103 atoms): 125 to 221 s each on 8 vCPUs (AMD EPYC).", "r²SCAN optical spectrum and HSE06 levels in our DFT code, 5 runs (97 to 103 atoms): 189 to 409 s each on 16 vCPUs (AMD EPYC, Intel Xeon)."]}